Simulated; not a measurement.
{"series": "B adatoms on faces of Al", "what_changes": "the face", "about": "These values are gathered from the members' own records, and the series may have further members that aren't given here. A pair of members is compared in the methods that have both. The methods disagree on it if two put it in opposite orders, each by more than any stated margin, and it's otherwise too close to tell if one is within that margin. Signs are counted likewise. A percentage is null where the mean size is within the margin. Agreement between methods doesn't show that they're right.", "quantities": [{"quantity": "adsorption energy, in eV", "methods_and_checks": ["Plane-wave PAW in the DFT code. Sites and paths were searched on a learned potential that was corrected to each member's first method, and were converged in every semilocal one, while any hybrid's values are single points. An adsorption energy is from the clean slab and the free atom, and is negative where the atom binds. Against 26 measured adsorption energies of metal atoms, nearly all on metals, r²SCAN+rVV10's median error is 26% (0.53 eV; always guessing the measured median gives 15%), and it binds too strongly in 21. That misses our mark of 10%."], "members": [{"member": "Al(100)", "r²SCAN+rVV10": -5.85, "PBEsol": -6.223, "RPBE": -5.486}, {"member": "Al(110)", "r²SCAN+rVV10": -5.585, "PBEsol": -5.938, "RPBE": -5.167}, {"member": "Al(111)", "note": "Its own record lists a doubt, and the adatom is only metastable on the surface. A rearranged structure has an adsorption energy of -5.10 eV in r²SCAN+rVV10.", "r²SCAN+rVV10": -4.61, "PBEsol": -5.059, "RPBE": -4.377}], "agreement": {"margin": 0.02, "all methods": {"on_each_member's_sign": {"agree": 3, "disagree": 0}, "on_each_pair's_order": {"agree": 3, "disagree": 0}}, "PBEsol against r²SCAN+rVV10": {"on_each_member's_sign": {"agree": 3, "disagree": 0}, "on_each_pair's_order": {"agree": 3, "disagree": 0}, "mean_difference": -0.392, "mean_absolute_difference_as_percent_of_the_mean_size": 7.3, "mean_absolute_difference_in_changes_between_members_as_percent_of_their_mean_size": 7.7}, "RPBE against r²SCAN+rVV10": {"on_each_member's_sign": {"agree": 3, "disagree": 0}, "on_each_pair's_order": {"agree": 3, "disagree": 0}, "mean_difference": 0.338, "mean_absolute_difference_as_percent_of_the_mean_size": 6.3, "mean_absolute_difference_in_changes_between_members_as_percent_of_their_mean_size": 14.9}}}]}